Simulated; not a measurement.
{"formula": "Y2MgMnC", "space_group": "P4/mmm", "property": "plasma frequency and Fermi velocity", "method": {"name": "r²SCAN", "program": "The DFT code and BoltzTraP2 26.3.1", "known_error": "In our tests on 28 metals, its plasma frequencies missed the measured ones by 13% in the median and were mostly too high, most of all in the magnets Fe and FeSn, at 1.7 and 2.6 times the measured."}, "notes": ["BoltzTraP2 interpolated the bands from 641 irreducible k-points. The sums over the Fermi surface are at 300 K, without spin–orbit coupling. The plasma frequency is Drude's, unscreened. All electrons are taken to have one mean free path λ, which isn't calculated. Correlations that make electrons heavier are left out.", "These are the figures of the magnetic order that is given, and can change much with that order.", "The remaining notes are on the crystal's structure and ground state.", "r²SCAN can give a metal moments that are too large, or that the real one lacks, and can choose the wrong order."], "structure": {"cell": {"a": 5.06, "c": 3.968}, "sites": [["Y", "2e", 0, 0.5, 0.5], ["Mg", "1a", 0, 0, 0], ["Mn", "1c", 0.5, 0.5, 0], ["C", "1d", 0.5, 0.5, 0.5]], "relaxed_in": "r²SCAN", "starting_structure": "a calculated one from the Alexandria database"}, "values": {"plasma_frequency_eV": 2.1, "rms_fermi_velocity_1e5_m_per_s": 2.77, "resistivity_times_mean_free_path_1e-16_ohm_m2": 37.0, "lowest_plasma_frequency_eV": 1.89, "highest_plasma_frequency_eV": 2.19, "resistivity_times_mean_free_path_along_best_axis_1e-16_ohm_m2": 34.2, "resistivity_times_mean_free_path_along_worst_axis_1e-16_ohm_m2": 44.2}, "ground_state": {"method": "r²SCAN", "program": "dft", "energy_above_hull_meV_per_atom": 5, "magnetic_order": "antiferromagnetic"}, "notes_on_the_results": {"notes": ["The plasma frequency is 2.19 eV in the ab plane and 1.89 along c, with a root mean square of 2.10. On their own k-mesh, these sums have 0.44 states per eV and atom at the Fermi level.", "The resistivity times λ is 34.2 × 10⁻¹⁶ Ω m² in the ab plane and 44.2 along c, with a harmonic mean of 37.0."]}, "run_times": {"this_property": ["r²SCAN single point with band energies, 7 runs (10 atoms, 8×8×8 k-mesh, spin-polarised): from 14 s (bands at 40 k-points) to 35 s (bands at 641 k-points) on 16 vCPUs (AMD EPYC), summing to 3.0 min.", "BoltzTraP2, band interpolation and Boltzmann transport, 4 runs (10 atoms, 10 bands): from 3 s (40 irreducible k-points) to 6 s (641 irreducible k-points) on 4 vCPUs (AMD EPYC), summing to 17 s.", "Together these used 49 vCPU-minutes."]}}